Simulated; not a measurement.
{"formula": "Sm2Ti2O5S2", "space_group": "I4/mmm", "property": "relaxed structure and ground state", "method": {"name": "MS2", "program": "VASP 6.6.1", "in_general": "The crystal is relaxed with density functional theory in VASP, a plane-wave PAW code, using MS2, a meta-GGA functional, with spin. DFT starts from a learned potential's guess (PET-MAD or PET-OMat) where that lies near the starting structure, and from the starting structure too where the guess goes far. A few collinear magnetic orders are tried wherever a moment survives, and the relaxation keeps the starting symmetry unless such an order lowers it. All this is at 0 K, for perfectly ordered crystals, without zero-point energy, spin–orbit coupling, a Hubbard U or long-range dispersion forces. VASP gives the energies, forces and stresses, and our own optimiser moves the atoms and the cell, with the stress corrected for the finite cutoff. In our tests, runs on one structure settled in states up to 0.17 eV per atom apart, and volumes were up to 8% too small.", "caveats": ["Sm's empty 4f level may really lie below the conduction band, and narrow the gap.", "Holding 4f in the core can leave false steps in formation energy against La and Lu, which keep it in the valence. We haven't measured them in MS2. A frozen 4f shell overstates the lanthanides' contraction. In our r²SCAN tests against measured cells, insulators' volumes were typically 2% too large with Pr or Nd and 1 to 2% too small with Dy to Tm, against 0.5% too large with Y, La or Lu.", "Our PAW files hold the 4f electrons of Sm in the core, as those of a trivalent ion, so its 4f moments and levels are left out unless a method treats that shell by name."]}, "notes": ["Sm is calculated as trivalent, with its 4f electrons held in the core, so their moment and levels are left out.", "Holding 4f in the core can leave false steps in formation energy against La and Lu, which keep it in the valence. We haven't measured them in MS2. A frozen 4f shell overstates the lanthanides' contraction. In our r²SCAN tests against measured cells, insulators' volumes were typically 2% too large with Pr or Nd and 1 to 2% too small with Dy to Tm, against 0.5% too large with Y, La or Lu. Sm's empty 4f level may really lie below the conduction band, and narrow the gap."], "structure": {"cell": {"a": 3.812, "c": 22.969}, "sites": [["Sm", "4e", 0, 0, 0.3341], ["Ti", "4e", 0, 0, 0.0782], ["O", "2a", 0, 0, 0], ["O", "8g", 0, 0.5, 0.0976], ["S", "4e", 0, 0, 0.2039]], "relaxed_in": "MS2", "starting_structure": "a measured one from the Crystallography Open Database", "before_relaxation": {"space_group": "I4/mmm", "cell": {"a": 3.819, "c": 22.964}, "sites": [["Sm", "4e", 0, 0, 0.3338], ["Ti", "4e", 0, 0, 0.0781], ["O", "2a", 0, 0, 0], ["O", "8g", 0, 0.5, 0.0975], ["S", "4e", 0, 0, 0.2037]]}}, "values": {"volume_Å3_per_atom": 15.17, "density_g_per_cm3": 5.38, "formation_energy_eV_per_atom": -3.028, "band_gap_eV": 1.19, "least_direct_gap_eV": 1.19, "magnetic_order_without_4f_moments": "none"}, "measured": ["Measured at an unlisted temperature: a = 3.819 Å and c = 22.964 Å (C. R. Acad. Sci. Paris, T. 1, Serie II 2, 93, 1999; COD 1009075). The relaxed volume is 0.3% smaller. In the measured cell, the relaxed fractional coordinates put every atom within 0.01 Å of its measured place."], "notes_on_the_results": {"notes": ["Relaxed Sm₂Ti₂O₅S₂: space group I4/mmm, 11 atoms in the primitive cell, 15.17 Å³ per atom, 5.38 g/cm³", "Neighbours: Sm has 4 O at 2.47 Å and 5 S (4 at 2.83 and 1 at 2.99 Å). Ti has 5 O (1 at 1.80 and 4 at 1.96 Å) and 1 S at 2.89 Å [TiO₅S octahedron, uneven bonds, angles 77 to 103°]. O1 has 2 Ti at 1.80 Å (180° apart). O2 has 2 Ti at 1.96 Å (154° apart) and 2 Sm at 2.47 Å. S has 5 Sm (4 at 2.83 and 1 at 2.99 Å) and 1 Ti at 2.89 Å. The shortest Sm–Ti distance is 3.36 Å, Ti–Ti 3.59 Å and Sm–Sm 3.81 Å.", "Formation energy: −3.028 eV per atom, from rhombohedral Sm (space group R-3m), hcp Ti (space group P6_3/mmc), O₂ molecules and orthorhombic S₈ (space group Fddd).", "Magnetism: no moments survive from a start with parallel spins. Sm's 4f moment is left out, since its 4f electrons are held in the core.", "Band gap (MS2): 1.19 eV, direct, at Γ. The valence bands are as high at the zone-boundary point k = (0, 0, 1), to within 0.01 eV. Here k is in the reciprocal axes of the conventional cell."]}, "run_times": {"this_calculation": ["VASP, MS2 single point, 2 runs (11 atoms): 2.7 min (128 k-points) and 2.8 min (25 k-points, spin-polarised, light settings) on 4 vCPUs.", "The learned potential PET-OMat, finite-difference Hessian to precondition DFT's relaxation (11 atoms): 13 s on 4 vCPUs (AMD EPYC).", "VASP, MS2 relaxation (11 atoms, 25 k-points, 3 steps): 3.5 min on 4 vCPUs (Intel Xeon).", "VASP, MS2 single point with band energies (11 atoms, 49 k-points, bands at 100 k-points): 9.1 min on 4 vCPUs (AMD EPYC).", "Together these used 73 vCPU-minutes."]}}